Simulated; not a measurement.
{"formula": "LaPd2In5", "space_group": "Immm", "property": "Bader charges", "method": {"name": "r²SCAN, with Bader's analysis of the density", "program": "our DFT code", "known_error": "In our tests on over 100 crystals, our DFT code's and VASP's mean charges of an element differed by 0.01 e in the median, and by about 0.3 e at most, in perchlorates, where our DFT code's match a calculation with all the electrons."}, "notes": ["A Bader charge is not an oxidation state: in a salt it's usually smaller, and in an alloy it also counts how the atoms share the space.", "Our own script averages the atoms' charges, and gives any maximum of the density on a bond between two like atoms of a non-metal or metalloid to those atoms.", "Electrons between the atoms, as in an electride, count as an atom's unless the density has a maximum there."], "values": {"mean_charges_e": {"La": 1.57, "Pd": -1.03, "In": 0.1}, "mean_basin_volumes_Å3": {"La": 25.5, "Pd": 22.7, "In": 22.6}}, "structure": {"cell": {"a": 4.348, "b": 8.016, "c": 10.564}, "sites": [["La", "2a", 0, 0, 0], ["Pd", "4j", 0.5, 0, 0.2485], ["In", "2d", 0.5, 0, 0.5], ["In", "8l", 0, 0.1929, 0.3488]], "relaxed_in": "r²SCAN", "starting_structure": "a calculated one from the Open Quantum Materials Database"}, "ground_state": {"method": "r²SCAN", "program": "our DFT code", "energy_above_hull_meV_per_atom": 46, "magnetic_order": "none"}, "run_times": {"this_property": ["Our DFT code, r²SCAN single point with Bader charges (8 atoms, 540 k-points): 36 s on 4 vCPUs (Intel Xeon)."]}}